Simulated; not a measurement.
{"formula": "LiCa2Mn2Si5O14(OH)", "space_group": "P-1", "property": "Bader charges", "method": {"name": "r²SCAN+U (U = 1.7 eV on Mn), with Bader's analysis of the density", "program": "our DFT code", "known_error": "In our tests on over 100 crystals, our DFT code's and VASP's mean charges of an element differed by 0.01 e in the median, and by about 0.3 e at most, in perchlorates, where our DFT code's match a calculation with all the electrons."}, "notes": ["Sites are numbered by element in the order of the structure's list, and are given only where an element's atoms differ by 0.05 e or more.", "A Bader charge is not an oxidation state: in a salt it's usually smaller, and in an alloy it also counts how the atoms share the space.", "Our own script averages the atoms' charges, and gives any maximum of the density on a bond between two like atoms of a non-metal or metalloid to those atoms.", "The remaining notes are on the crystal's structure and ground state.", "In our tests on oxides of divalent Mn or Ni, the gap in r²SCAN with a U was mostly too narrow, by up to 1.8 eV.", "r²SCAN+U can choose the wrong magnetic order, or give one to a crystal that really has none."], "caution": "The crystal's structure or ground state is in some doubt; see the notes after the results.", "values": {"mean_charges_e": {"Li": 0.91, "Ca": 1.64, "Mn": 1.58, "H": 0.65, "Si": 3.32, "O": -1.64}, "charges_of_unlike_sites_e": {"O1": -1.55, "O2": -1.6, "O3": -1.71, "O4": -1.7, "O5": -1.61, "O6": -1.7, "O7": -1.61, "O8": -1.71, "O9": -1.7, "O10": -1.62, "O11": -1.61, "O12": -1.62, "O13": -1.64, "O14": -1.61, "O15": -1.61}, "mean_basin_volumes_Å3": {"Li": 3.3, "Ca": 11.8, "Mn": 10.0, "H": 1.1, "Si": 2.8, "O": 15.6}}, "structure": {"cell": {"a": 6.843, "b": 7.691, "c": 11.761, "alpha": 106.14, "beta": 92, "gamma": 94.71}, "sites": [["Li", "2i", 0.1798, 0.3606, 0.3926], ["Ca", "2i", 0.2178, 0.7646, 0.9767], ["Ca", "2i", 0.3605, 0.1892, 0.5597], ["Mn", "2i", 0.3179, 0.957, 0.2638], ["Mn", "2i", 0.4411, 0.4073, 0.8524], ["H", "2i", 0.0139, 0.0803, 0.379], ["Si", "2i", 0.0754, 0.5347, 0.1791], ["Si", "2i", 0.149, 0.7188, 0.4479], ["Si", "2i", 0.2064, 0.0009, 0.7812], ["Si", "2i", 0.2829, 0.1923, 0.0494], ["Si", "2i", 0.3924, 0.6566, 0.6531], ["O", "2i", 0.0019, -0.0016, 0.2909], ["O", "2i", 0.0479, 0.215, 0.4906], ["O", "2i", 0.0905, 0.557, 0.3234], ["O", "2i", 0.1166, 0.3175, 0.12], ["O", "2i", 0.1406, 0.4573, 0.8734], ["O", "2i", 0.1638, 0.0685, 0.9217], ["O", "2i", 0.245, 0.6734, 0.1516], ["O", "2i", 0.2528, 0.5992, 0.5272], ["O", "2i", 0.2644, 0.7902, 0.7556], ["O", "2i", 0.3064, 0.8782, 0.4341], ["O", "2i", 0.3357, 0.0392, 0.1097], ["O", "2i", 0.3782, 0.1234, 0.7429], ["O", "2i", 0.411, 0.2305, 0.371], ["O", "2i", 0.4321, 0.477, 0.6886], ["O", "2i", 0.4639, 0.3227, 0.0259]], "relaxed_in": "r²SCAN+U (U = 1.7 eV on Mn)", "starting_structure": "a measured one from the Crystallography Open Database"}, "ground_state": {"method": "r²SCAN+U", "program": "our DFT code", "energy_above_hull_meV_per_atom": 0, "magnetic_order": "antiferromagnetic", "kind_of_order_is_decided_in_this_method": false}, "notes_on_the_results": {"notes": ["The remaining notes are on the crystal's structure and ground state.", "The magnetic order is undecided, since the lowest states are too close to rank with confidence."]}, "run_times": {"this_property": ["Our DFT code, r²SCAN+U single point with Bader charges (104 atoms, 45 k-points, spin-polarised): 3.7 min on 32 vCPUs (AMD EPYC)."]}}